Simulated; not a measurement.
{"formula": "Ga3AsS3", "space_group": "Cm", "property": "band gap", "method": {"name": "HSE06, without phonons or spin–orbit coupling, but for the values that name the coupling", "program": "dft", "known_error": "In our tests on 150 semiconductors to which it gave 1 to 4 eV, HSE06 missed the measured gap by 0.3 eV on average, and was up to about 1 eV too narrow in ionic ones."}, "notes": ["Coordinates of k are in the reciprocal axes of the conventional cell."], "structure": {"cell": {"a": 12.757, "b": 3.783, "c": 6.638, "beta": 99.28}, "sites": [["Ga", "2a", 0, 0, 0], ["Ga", "2a", 0.2238, 0, 0.7624], ["Ga", "2a", 0.4926, 0, 0.4969], ["As", "2a", 0.418, 0, 0.8096], ["S", "2a", 0.1756, 0, 0.0666], ["S", "2a", 0.6749, 0, 0.5527], ["S", "2a", 0.9311, 0, 0.3077]], "relaxed_in": "r²SCAN", "starting_structure": "a calculated one, made by putting other elements into a structure from the Materials Project or the Crystallography Open Database and relaxing it with the learned potential PET-OMat"}, "values": {"band_gap_eV": 1.76, "gap_type": "indirect", "valence_top_at": "zone-boundary point k = (1, 0, 0)", "conduction_bottom_at": "Γ", "least_direct_gap_eV": 1.91, "least_direct_gap_at": "Γ", "band_gap_with_spin_orbit_eV": 1.75}, "ground_state": {"method": "r²SCAN", "program": "dft", "energy_above_hull_meV_per_atom": 22, "band_gap_eV": 1.22, "magnetic_order": "none"}, "notes_on_the_results": {"notes": ["The gap with spin–orbit coupling is HSE06's, less the 0.01 eV that the coupling takes from the gap in r²SCAN on this structure."]}, "run_times": {"this_property": ["HSE06 single point with band energies (7 atoms, 96 k-points, bands at 3 k-points): 26 s on 16 vCPUs (AMD EPYC).", "r²SCAN+SOC single point with band energies (7 atoms, 72 k-points, with a search for the band edges over many further k-points): 10 s on 16 vCPUs (AMD EPYC).", "Together these used 9.6 vCPU-minutes.", "Of these, the runs added for a study of the band edges with spin–orbit coupling (methods run: r²SCAN+SOC) used 2.7 vCPU-minutes.", "A calculation may also rest on runs that weren't added for it."]}}